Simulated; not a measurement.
{"formula": "Sc4PtCu2Ag", "space_group": "R-3m", "property": "plasma frequency and Fermi velocity", "method": {"name": "r²SCAN", "program": "The DFT code and BoltzTraP2 26.3.1", "known_error": "In our tests on 28 metals, its plasma frequencies missed the measured ones by 13% in the median and were mostly too high, most of all in the magnets Fe and FeSn, at 1.7 and 2.6 times the measured."}, "notes": ["BoltzTraP2 interpolated the bands from 396 irreducible k-points. The sums over the Fermi surface are at 300 K, without spin–orbit coupling. The plasma frequency is Drude's, unscreened. All electrons are taken to have one mean free path λ, which isn't calculated. Correlations that make electrons heavier are left out."], "values": {"plasma_frequency_eV": 4.31, "rms_fermi_velocity_1e5_m_per_s": 4.58, "resistivity_times_mean_free_path_1e-16_ohm_m2": 12.8, "lowest_plasma_frequency_eV": 4.21, "highest_plasma_frequency_eV": 4.36, "resistivity_times_mean_free_path_along_best_axis_1e-16_ohm_m2": 12.5, "resistivity_times_mean_free_path_along_worst_axis_1e-16_ohm_m2": 13.5}, "structure": {"cell": {"a": 4.657, "c": 22.875}, "sites": [["Sc", "6c", 0, 0, 0.1214], ["Sc", "6c", 0, 0, 0.3718], ["Pt", "3a", 0, 0, 0], ["Cu", "6c", 0, 0, 0.2463], ["Ag", "3b", 0, 0, 0.5]], "relaxed_in": "r²SCAN", "starting_structure": "a calculated one from the Alexandria database"}, "ground_state": {"method": "r²SCAN", "program": "dft", "energy_above_hull_meV_per_atom": 17, "magnetic_order": "none"}, "notes_on_the_results": {"notes": ["The plasma frequency is 4.36 eV in the ab plane and 4.21 along c, with a root mean square of 4.31. On their own k-mesh, these sums have 0.61 states per eV and atom at the Fermi level.", "The resistivity times λ is 12.5 × 10⁻¹⁶ Ω m² in the ab plane and 13.5 along c, with a harmonic mean of 12.8."]}, "run_times": {"this_property": ["r²SCAN single point with band energies, 2 runs (8 atoms, 338 k-points): 25 s (bands at 58 k-points) and 51 s (bands at 144 k-points) on 4 vCPUs (Intel Xeon).", "r²SCAN single point with band energies, 3 runs (8 atoms, 338 k-points): from 12 s to 15 s (both of those: bands at 320 k-points) on 16 vCPUs (AMD EPYC), summing to 41 s.", "BoltzTraP2, band interpolation and Boltzmann transport, 3 runs (8 atoms, 5 bands): from 4 s (58 irreducible k-points) to 5 s (396 irreducible k-points) on 4 vCPUs (AMD EPYC), summing to 13 s.", "Together these used 17 vCPU-minutes."]}}